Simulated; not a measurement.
{"material": "A free film of tetragonal (P4₂/nmc) HfO2 with (101) faces, 5 layers of cations thick, at its crystal's own lattice, with 2 × (O replaced by NH) on each face of the cell", "series": ["A free film of tetragonal (P4₂/nmc) HfO2 with (101) faces, 5 layers of cations thick, at its crystal's own lattice, with both faces ended alike. What changes is the ending.", "A free film of HfO2 with faces that come from the fluorite cube's {111}, 5 layers of cations thick, at its crystal's own lattice, with 2 × (O replaced by NH) on each face of the cell. What changes is the phase and its face.", "A free film of a compound in the phase tetragonal (P4₂/nmc) with (101) faces, 5 layers of cations thick, at its crystal's own lattice, with 2 × (O replaced by NH) on each face of the cell. What changes is the compound.", "A free film of tetragonal (P4₂/nmc) HfO2 with (101) faces, 5 layers of cations thick, at its crystal's own lattice, with n × (O replaced by NH) on each face of the cell. What changes is the number n."], "method": "Plane-wave PAW DFT in VASP 6.6.1, with static nuclei and a 600 eV cutoff, on a neutral periodic film of Hf20O36N4H4 with 14 Å of vacuum and a dipole correction. It was cut from the crystal's r²SCAN+rVV10 structure (indexed on a cell of 3.565, 3.565 and 5.157 Å at 90.0°, 90.0° and 90.0°), with a face of 7.131 × 7.212 Å at 60.4°. Energies are on a 1×2 k-mesh that is shifted off Γ. Levels are on a 2×2 one with Γ, which can miss a band's edge, and so are HSE06's energies, as differences from r²SCAN+rVV10's. One-shot HSE06 is HSE06's energy and levels on r²SCAN+rVV10's orbitals, without self-consistency. There is no vibrational energy, substrate or electrode. The learned potential PET-MAD, with an electrostatic term of ours, relaxed 519 arrangements of a face on 1 cut of the crystal, with the inside held, and then 46 whole films. It also relaxed 1 start made from the forms that like films take at another thickness or strain, in a smaller cell or in a like compound. With steps from PET-MAD, r²SCAN+rVV10 relaxed 5 structures, and this is the lowest that keeps the phase. The others ended +0.17, -0.26, +0.33 and -0.45 eV from it. No larger cell was searched, and no other phase unless this film or a like one fell into it. Every atom was free, with no symmetry. The other functionals' values are single points on that structure and on its crystal's. By our own marks, a film keeps its phase if at most a twentieth of its middle layers' bonds break, as few are new, and as vectors they lie within 0.3 Å of the crystal's on average, and keep 40% of the differences between their lengths. A bond that moves by over 1.2 Å counts as broken.", "known_errors": ["We have no measured energy for this sort of ending.", "The crystals' ionisation energies in HSE06, one-shot or self-consistent, against 9 from photoemission on oxides and GaN: 7% off on average (our mark is 10%), and 3 are too large in size; the changes between them are 71% off (mark 50%), and 24 of 27 go the right way. This missed our marks.", "A search with twice the effort, from another seed, found a lower form, by over 0.02 J/m², in 3 of 34 films with an ending or moved ions that keep their phase. The largest gain was 0.09 J/m², or 8% of their mean surface energy.", "The records give the forms so found, but a film with no such start may have missed as much.", "With hydrogen on the faces, the levels depend on which of several nearly tied arrangements is lowest. In 33 of our first 94 watered films with several forms, those within 0.1 eV of each other differed by over 0.5 eV in the vacuum's step, and by up to 1.9 eV, or 30% of an ionisation energy.", "In PBEsol, Quantum ESPRESSO's energies for each area differ from VASP's by 1.1% on average, in 82 of our bare films.", "On average over the 348 of our bare HfO2 films that had both, one-shot HSE06 differs from self-consistent HSE06 by 0.3% in the energy for each area, +0.05 eV (+0.6%) in the ionisation energy and +0.13 eV (+2.5%) in the gap.", "Another code, our DFT code, with its own PAW files, puts the polar, antipolar and tetragonal crystals' r²SCAN+rVV10 energies over the monoclinic's within 2.1 meV per cation of VASP's, and within 3.5%."], "doubts": ["Some of these results are doubtful; see the notes after them."], "thickness_at_the_crystal's_density_nm": 1.47, "r²SCAN+rVV10_phase": "Of the 64 bonds that its middle has as cut, it has broken 0, and it has made 0 new. As vectors they lie 0.03 Å from the crystal's, and have 92% of the differences between their lengths. The coordination there is 7.0. So it keeps its phase. It is only metastable, as another film that was found lies 0.45 eV a cell (23 meV per cation) lower in r²SCAN+rVV10, at the same lattice. Of the 64 bonds that that one's middle has as cut, it has broken 8, and it has made 0 new. As vectors they lie 0.48 Å from the crystal's, and have 123% of the differences between their lengths. The coordination there is 6.6. So it has left its phase, as it was cut. Of the compound's crystals that we calculated, each turned and strained to fit, the nearest to its middle is polar orthorhombic (Pca2₁), with the atoms a root-mean-square 0.08 Å off, and the next is rhombohedral (R3), at 0.25 Å.", "energies": {"about": "The film's energy over that of its crystal and the gases, for the area of its two faces, so it's their mean. The cell takes up 4 NH3 and gives off 4 H2O, as free molecules at 0 K.", "surface_energy_J_per_m2": {"r²SCAN+rVV10": 2.244, "r²SCAN": 2.025, "PBEsol": 1.883, "LDA": 2.123, "one-shot HSE06": 1.848, "spread_as_percent_of_the_main_value": 18}, "the_compound's_usual_phase": "monoclinic (P2₁/c)", "the_film's_energy_over_that_phase's_crystal_and_the_gases_meV_per_cation": {"r²SCAN+rVV10": 753.9, "r²SCAN": 712.4, "PBEsol": 660.3, "LDA": 707.0, "one-shot HSE06": 671.2}, "its_own_crystal's_part_of_that_meV_per_cation": {"r²SCAN+rVV10": 127.8, "r²SCAN": 147.5, "PBEsol": 134.8, "LDA": 114.6, "one-shot HSE06": 155.5}, "coverage": "4.47 × (O replaced by NH) per nm²", "energy_of_the_change_from_the_bare_film_eV": {"for": "each (O replaced by NH)", "r²SCAN+rVV10": 0.959, "r²SCAN": 0.989, "PBEsol": 0.895, "LDA": 0.901, "one-shot HSE06": 0.901, "methods_agree_on_the_sign": "yes"}}, "r²SCAN+rVV10_stress": {"about": "The film's stress beyond its crystal's, as the mean of its two faces. It's positive where a face would shrink, and x is along the cell's first axis.", "surface_stress_N_per_m": {"xx": 5.84, "yy": 5.38, "xy": -0.01}}, "levels_eV": {"the_top's_vacuum_over_the_bottom's": {"r²SCAN+rVV10": 0.0, "r²SCAN": 0.0, "PBEsol": 0.0, "LDA": 0.0}, "about_the_edges": "Against the vacuum beside each face. The film's own edges are its last filled and first empty levels, wherever in the film they lie. The crystal's edges are those of the bulk, placed by the mean potential at the middle layers' cations, so they leave out surface states and confinement.", "the_film's_own_edges": {"r²SCAN+rVV10": {"top": {"ionisation_energy": 5.53, "electron_affinity": 1.48}, "bottom": {"ionisation_energy": 5.54, "electron_affinity": 1.48}, "gap": 4.06}, "one-shot HSE06": {"top": {"ionisation_energy": 6.11, "electron_affinity": 1.02}, "bottom": {"ionisation_energy": 6.11, "electron_affinity": 1.02}, "gap": 5.09}}, "the_crystal's_edges": {"r²SCAN+rVV10": {"top": {"ionisation_energy": 6.7, "electron_affinity": 1.52}, "bottom": {"ionisation_energy": 6.7, "electron_affinity": 1.52}, "gap": 5.18}, "one-shot HSE06": {"top": {"ionisation_energy": 7.4, "electron_affinity": 1.06}, "bottom": {"ionisation_energy": 7.41, "electron_affinity": 1.06}, "gap": 6.35}}, "change_in_the_crystal's_ionisation_energy_from_the_bare_film_as_the_faces'_mean": {"r²SCAN+rVV10": -0.98, "one-shot HSE06": -0.97, "methods_agree_on_the_sign": "yes"}}, "r²SCAN+rVV10_structure": {"about": "Coordinations are Hoppe's effective ones, with their weighted bond lengths. An anion's charge is Bader's, with its hydrogens'. A face's anions are those down to 1.2 Å under its outer layer of cations.", "space_group_within_0.05_A": "P2_1/m", "its_cut_leaves_two_like_faces": true, "the_crystal": {"coordination": 6.8, "bond_A": 2.143, "bader_charge_e": 2.68, "anions": ["8 O on 4 cations at 2.21 Å, -1.34 e"]}, "layers_of_cations_from_the_top": {"coordination": [6.3, 7.1, 7.0, 7.1, 6.3], "bond_A": [2.178, 2.15, 2.15, 2.15, 2.177], "bader_charge_e": [2.62, 2.68, 2.68, 2.68, 2.62]}, "spacings_between_them_A": [2.893, 2.926, 2.926, 2.893], "their_changes_from_the_crystal's_percent": [-1.4, -0.2, -0.2, -1.4], "each_face's_anions_and_any_foreign_ones_inside": {"top": ["2 NH on 3 cations at 2.32 Å, -1.24 e", "2 O on 3 cations at 2.19 Å, -1.35 e", "4 O on 4 cations at 2.20 Å, -1.34 e"], "bottom": ["2 NH on 3 cations at 2.32 Å, -1.24 e", "2 O on 3 cations at 2.19 Å, -1.35 e", "4 O on 4 cations at 2.20 Å, -1.34 e"]}, "cell_A": [[7.131, 0.0, 0.0], [3.565, 6.269, 0.0], [0.0, 0.0, 29.8]], "fractional_positions": {"H": "0.9393 0.6171 0.7644; 0.4394 0.6172 0.7643; 0.4830 0.0292 0.2357; 0.9831 0.0292 0.2356", "N": "0.9457 0.6042 0.7302; 0.4457 0.6043 0.7302; 0.4767 0.0421 0.2698; 0.9767 0.0421 0.2698", "O": "0.4652 0.0649 0.7181; 0.9653 0.0649 0.7181; 0.6063 0.2828 0.6734; 0.1063 0.2830 0.6734; 0.1365 0.7224 0.6666; 0.6368 0.7224 0.6666; 0.2767 0.9420 0.6274; 0.7767 0.9421 0.6273; 0.8039 0.3875 0.6185; 0.3040 0.3876 0.6185; 0.9432 0.6091 0.5777; 0.4431 0.6093 0.5777; 0.4732 0.0488 0.5695; 0.9735 0.0488 0.5695; 0.6113 0.2726 0.5292; 0.1114 0.2727 0.5292; 0.1425 0.7104 0.5199; 0.6426 0.7105 0.5199; 0.2799 0.9359 0.4802; 0.7799 0.9360 0.4801; 0.8108 0.3737 0.4708; 0.3110 0.3738 0.4708; 0.9488 0.5976 0.4306; 0.4489 0.5977 0.4306; 0.4792 0.0371 0.4223; 0.9793 0.0372 0.4223; 0.6184 0.2589 0.3815; 0.1184 0.2590 0.3815; 0.1455 0.7043 0.3727; 0.6457 0.7043 0.3727; 0.2856 0.9240 0.3334; 0.7857 0.9241 0.3334; 0.8161 0.3634 0.3266; 0.3161 0.3635 0.3266; 0.9570 0.5815 0.2819; 0.4571 0.5815 0.2819", "Hf": "0.2889 0.9176 0.6962; 0.7889 0.9175 0.6961; 0.2862 0.4230 0.6944; 0.7863 0.4229 0.6944; 0.6255 0.2444 0.5990; 0.1255 0.2444 0.5990; 0.6242 0.7471 0.5973; 0.1242 0.7471 0.5973; 0.9623 0.5711 0.5002; 0.4623 0.5710 0.5002; 0.9602 0.0753 0.4999; 0.4602 0.0753 0.4999; 0.7982 0.8993 0.4027; 0.2982 0.8993 0.4027; 0.7968 0.4020 0.4010; 0.2968 0.4020 0.4010; 0.1361 0.2235 0.3057; 0.6361 0.2234 0.3056; 0.1334 0.7289 0.3039; 0.6334 0.7289 0.3038"}}, "notes_on_the_results": {"doubts": ["The bare film that its change counts from is only metastable, 0.09 J/m² over one that has left the phase, in r²SCAN+rVV10.", "No barrier towards the lower film was calculated, so this one may only rest on a shoulder on the way there."]}, "run_times": ["a crystal's r²SCAN+rVV10 relaxation in VASP, with steps from PET-MAD, 6 runs (12 atoms): 264 to 519 s each on 8 vCPUs (AMD EPYC).", "a search of the faces with the learned potential PET-MAD, 5 runs (60 to 64 atoms): 212 to 447 s each on 16 vCPUs (AMD EPYC, Intel Xeon).", "a film's r²SCAN+rVV10 relaxation in VASP, with steps from PET-MAD, 8 runs (60 to 64 atoms): 738 to 2,349 s each on 16 vCPUs (AMD EPYC, Intel Xeon).", "relaxations with the learned potential PET-MAD, 3 runs (60 to 64 atoms): 43 to 65 s each on 8 vCPUs (AMD EPYC, Intel Xeon).", "a film's single points in VASP, in r²SCAN+rVV10, r²SCAN, PBEsol and the LDA, with Bader's charges by critic2, 2 runs (60 to 64 atoms): 1,176 to 1,251 s each on 16 vCPUs (AMD EPYC).", "a film's one-shot HSE06 single point in VASP, after one in r²SCAN+rVV10, 2 runs (60 to 64 atoms): 899 to 1,180 s each on 16 vCPUs (AMD EPYC).", "a crystal's single points in VASP, in r²SCAN+rVV10, r²SCAN, PBEsol and the LDA, with Bader's charges by critic2, 2 runs (12 atoms): 244 to 288 s each on 8 vCPUs (AMD EPYC).", "a crystal's one-shot HSE06 single point in VASP, after one in r²SCAN+rVV10, 3 runs (12 atoms): 135 to 234 s each on 8 vCPUs (AMD EPYC).", "a crystal's r²SCAN+rVV10 relaxation in VASP, with steps from PET-MAD, 3 runs (12 to 24 atoms): 415 to 482 s each on 16 vCPUs (AMD EPYC).", "a crystal's single points in VASP, in r²SCAN+rVV10, r²SCAN, PBEsol and the LDA, with Bader's charges by critic2 (12 atoms): 176 s on 16 vCPUs (AMD EPYC).", "a molecule's r²SCAN+rVV10 relaxation in VASP, and its single points in the other functionals, 2 runs (3 to 4 atoms): 344 to 457 s each on 16 vCPUs (AMD EPYC, Intel Xeon)."]}